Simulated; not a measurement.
{"formula": "PS5Cl", "space_group": "P1", "property": "refractive index and optical absorption", "method": {"name": "r²SCAN+rVV10 by independent particles, moved to HSE06's gap, without excitons, local fields, phonons or spin–orbit coupling", "program": "dft", "known_error": "In our tests on 54 crystals with direct gaps over 1.2 eV, it missed the refractive index measured below the gap by 3% on average, while Abbe numbers were about a quarter too high, and absorption near the edge was often only half the measured."}, "notes": ["Local fields would lower the index and the absorption most for light polarised perpendicular to its chains.", "The onsets share the error of HSE06's gap. In our tests on 150 semiconductors to which it gave 1 to 4 eV, HSE06 missed the measured gap by 0.3 eV on average, and was up to about 1 eV too narrow in ionic ones.", "Coordinates of k are in the reciprocal axes of the conventional cell.", "The remaining notes are on the crystal's structure and ground state.", "The gap in r²SCAN+rVV10 is typically 20 to 30% too narrow, by our tests."], "structure": {"cell": {"a": 5.402, "b": 6.107, "c": 6.75, "alpha": 102.29, "beta": 106.08, "gamma": 113.05}, "sites": [["P", "1a", 0, 0, 0], ["S", "1a", 0.1281, -0.0052, 0.7619], ["S", "1a", 0.2666, 0.0123, 0.3049], ["S", "1a", 0.3924, 0.5764, 0.6112], ["S", "1a", 0.5734, 0.3939, 0.4517], ["S", "1a", 0.6101, 0.6705, 0.9425], ["Cl", "1a", 0.925, 0.3029, 0.087]], "relaxed_in": "r²SCAN+rVV10", "starting_structure": "a calculated one from the Alexandria database"}, "values": {"refractive_index_at_long_wavelengths": 2.16, "electronic_permittivity": 4.65, "refractive_index_at_589_nm": 2.26, "refractive_index_at_589_nm_by_polarisation": {"at 32° from b": 2.04, "at 41° from a": 2.14, "at 48° from c": 2.55}, "birefringence_at_long_wavelengths": 0.427, "birefringence_at_589_nm": 0.512, "abbe_number": 15, "onset_of_direct_absorption_at_1_per_μm_eV": 3.51, "onset_above_band_gap_eV": 0.19, "onset_of_direct_absorption_at_10_per_μm_eV": 3.87, "direct_absorption_at_589_nm_per_μm": 0, "efficiency_of_an_ideal_solar_cell_0.5_μm_thick_by_direct_absorption_percent": 1.1}, "ground_state": {"method": "r²SCAN+rVV10", "program": "dft", "energy_above_hull_meV_per_atom": 30, "magnetic_order": "none"}, "notes_on_the_results": {"notes": ["Every transition is moved up by 0.80 eV, which makes the least direct gap 3.49 eV, as in HSE06. The band gap in HSE06 is 3.32 eV, and without phonons nothing is absorbed between the two.", "The transition across r²SCAN+rVV10's least direct gap, at a point near k = (0.18, −0.54, 0.15), is weak: its Kane energy 2|p|²/m is 0.17 eV, as a mean over polarisations. The first transition at that point whose mean Kane energy is 1 eV or more lies 1.16 eV higher.", "Some polarisation reaches 1 per μm at 3.49 eV, and at 3.60 eV all of them do, a spread of 0.12 eV. The first polarisation lies at 39° from a and the last at 28° from c, 88° apart.", "Up to 10 eV, the mean ε₂, smoothed by 0.1 eV, has peaks of 5.2 at 4.8 eV, 4.6 at 6.6 eV and 3.9 at 7.2 eV."]}, "run_times": {"this_property": ["HSE06 single point with band energies (7 atoms, 60 k-points, bands at 9 k-points): 20 s on 16 vCPUs (Intel Xeon).", "r²SCAN+rVV10 single point with independent-particle optics (7 atoms, 100 k-points, 55 bands, k·p interpolation between the k-points): 39 s on 4 vCPUs (Intel Xeon).", "r²SCAN+rVV10 single point with independent-particle optics (7 atoms, 100 k-points, 1 k-point for the optics, 15 empty bands): 38 s on 4 vCPUs (Intel Xeon).", "Together these used 10 vCPU-minutes."]}}